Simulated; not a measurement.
{"material": "amorphous Si₀.₆Hf₀.₄O₂ on 3C-SiC", "family": "amorphous insulators on silicon, germanium and other cubic channels", "design": {"channel": "3C-SiC", "host": "Si", "guest": "Hf", "share": 0.4, "nitrogen": 0}, "what": "one periodic stack of amorphous Si₀.₆Hf₀.₄O₂ and 3C-SiC(001), with two interfaces", "formula": "Hf12C60O80Si88", "method": "A stack is periodic, with two abrupt interfaces on 3C-SiC(001), and has no native oxide, interlayer, hydrogen or fixed charge. Both of the channel's faces end in Si. The insulator has just enough extra anions to take the electrons of the faces' cut bonds. The insulator was melted and quenched between the faces by the learned potential PET-MAD, with every mass set to 25 u, under restraints that keep the channel whole, its back bonds free of anions, the anions apart and the film unpolarised. Then r²SCAN relaxed it for up to about eight steps at one k-point, with the channel's inner planes held, and lined up the two sides by the potentials at their atoms. The insulator's edges are medians over 6 cells of the glass alone, which PET-MAD quenched and r²SCAN relaxed. They are from PBE0 with 1/ε∞ of exact exchange, in one snapshot of PET-MAD's zero-point and 300 K vibrations. The channel's edges are HSE06's at r²SCAN's lattice, with the valence edge raised as spin–orbit coupling raises r²SCAN's. The code is our DFT code, but for the channel's lattice and spin–orbit shift and the glass's ε∞, which are VASP's.", "check_against_measurements": {"summary": "This method failed its check, against internal photoemission from one group on 12 channels and photoemission from seven groups on silicon. Between channels, a change in the insulator's conduction edge over the channel's valence edge was 0.68 eV off (root mean square), where 0.5 was allowed and predicting no change gives 0.70. A change of insulator was 0.69 eV off for electrons, against 0.64, and 0.87 for holes, against 0.92. Without silica, both were about twice as far off as predicting no change. Against internal photoemission, the conduction edges of insulators other than silica lay 0.5 eV too low on silicon, on average, and 0.5 eV too high on germanium. Barriers for holes were 0.7 eV too high on average, and Al₂O₃'s and HfO₂'s on silicon 0.9 to 2.3 eV too high. Nine of the alloy channels weren't compared, SiGe among them. The channel's gap, which the barrier for electrons subtracts, is unchecked, as are the density, the permittivity and the bonds.", "properties": {}}, "caveats": ["The potential feels no long-range field, and it sets where the ions near the interface end up, and so the interface's dipole. Melting eight pairs again in r²SCAN moved their mean barriers by up to 0.7 eV, and the standard errors leave that out.", "A stack has a gap if r²SCAN gives it over 0.3 eV at its one k-point. The others are averaged in, and the mean is unsound if they are the majority.", "By our own rule, a cell is partly crystallised if its cations' strongest Bragg peak is over half a perfect crystal's. Glassy ones have 0.15 to 0.4 of it, and some lie between.", "The hybrid's gaps of these glasses can miss those of real films by about 2 eV either way. Silica's is 9.9 eV against a measured 8.9 (Afanas'ev and Stesmans, 2000)."], "against_photoemission": "This very pair wasn't compared. In the check's SiO₂ on 3C-SiC, the insulator's conduction edge over the channel's valence edge is within 0.1 eV of one group's measured value, and the barrier for holes is 1.09 eV above what follows from that group's gap of the insulator. This design may miss by another amount.", "this_stack": {"electron_barrier_ev": 3.855, "hole_barrier_ev": 1.904, "r2scan_gap_at_one_k_point_ev": 2.4}, "mean_of_all_stacks": {"electron_barrier_ev": 2.93, "hole_barrier_ev": 2.829, "percent_with_a_gap": 100.0}, "partly_crystallised": false, "strongest_bragg_peak_of_the_cations": 0.446, "mean_atom_of_the_channel_faces": {"bonds_to_insulator_anions": 2.0, "bonds_to_insulator_cations": 0.0, "bonds_along_the_face": 0.0, "share_with_under_four_bonds": 0.0}, "largest_force_left_ev_angstrom": 0.083, "quench_ps": 13.8, "structure_from_learned_potential": {"lattice_angstrom": [[8.708, 4.354, 0.0], [-4.354, 8.708, 0.0], [0.0, 0.0, 32.86]], "sites_fractional": [["Si", 0.995, 0.9964, 0.3951], ["Si", 0.2797, 0.0934, 0.3945], ["Si", 0.1998, 0.4011, 0.3921], ["Si", 0.4729, 0.5032, 0.3973], ["Si", 0.4063, 0.8032, 0.3955], ["Si", 0.7004, 0.9013, 0.3974], ["Si", 0.5581, 0.2023, 0.4038], ["Si", 0.9271, 0.2993, 0.4014], ["Si", 0.8434, 0.6065, 0.4008], ["Si", 0.1221, 0.7076, 0.3935], ["C", 0.2452, 0.247, 0.362], ["C", 0.3475, 0.9493, 0.3631], ["C", 0.4495, 0.652, 0.3629], ["C", 0.5441, 0.3527, 0.3673], ["C", 0.6455, 0.0588, 0.3686], ["C", 0.7551, 0.7456, 0.3672], ["C", 0.8564, 0.4471, 0.3681], ["C", 0.949, 0.1516, 0.3649], ["C", 0.0537, 0.8521, 0.3624], ["C", 0.1544, 0.5532, 0.3613], ["Si", 0.0965, 0.1989, 0.33], ["Si", 0.2009, 0.9005, 0.3297], ["Si", 0.3026, 0.6016, 0.3293], ["Si", 0.3987, 0.2993, 0.3308], ["Si", 0.4995, 0.0023, 0.3319], ["Si", 0.6039, 0.6977, 0.332], ["Si", 0.7004, 0.3999, 0.3339], ["Si", 0.7962, 0.1042, 0.3328], ["Si", 0.9013, 0.7994, 0.3312], ["Si", 0.0011, 0.4998, 0.3308], ["C", 0.15, 0.05, 0.2981], ["C", 0.45, 0.15, 0.2981], ["C", 0.35, 0.45, 0.2981], ["C", 0.65, 0.55, 0.2981], ["C", 0.55, 0.85, 0.2981], ["C", 0.85, 0.95, 0.2981], ["C", 0.75, 0.25, 0.2981], ["C", 0.05, 0.35, 0.2981], ["C", 0.95, 0.65, 0.2981], ["C", 0.25, 0.75, 0.2981], ["Si", 0.0, 0.0, 0.265], ["Si", 0.3, 0.1, 0.265], ["Si", 0.2, 0.4, 0.265], ["Si", 0.5, 0.5, 0.265], ["Si", 0.4, 0.8, 0.265], ["Si", 0.7, 0.9, 0.265], ["Si", 0.6, 0.2, 0.265], ["Si", 0.9, 0.3, 0.265], ["Si", 0.8, 0.6, 0.265], ["Si", 0.1, 0.7, 0.265], ["C", 0.25, 0.25, 0.2319], ["C", 0.35, 0.95, 0.2319], ["C", 0.45, 0.65, 0.2319], ["C", 0.55, 0.35, 0.2319], ["C", 0.65, 0.05, 0.2319], ["C", 0.75, 0.75, 0.2319], ["C", 0.85, 0.45, 0.2319], ["C", 0.95, 0.15, 0.2319], ["C", 0.05, 0.85, 0.2319], ["C", 0.15, 0.55, 0.2319], ["Si", 0.1, 0.2, 0.1988], ["Si", 0.2, 0.9, 0.1988], ["Si", 0.3, 0.6, 0.1988], ["Si", 0.4, 0.3, 0.1988], ["Si", 0.5, 1.0, 0.1988], ["Si", 0.6, 0.7, 0.1988], ["Si", 0.7, 0.4, 0.1988], ["Si", 0.8, 0.1, 0.1988], ["Si", 0.9, 0.8, 0.1988], ["Si", 1.0, 0.5, 0.1988], ["C", 0.15, 0.05, 0.1656], ["C", 0.45, 0.15, 0.1656], ["C", 0.35, 0.45, 0.1656], ["C", 0.65, 0.55, 0.1656], ["C", 0.55, 0.85, 0.1656], ["C", 0.85, 0.95, 0.1656], ["C", 0.75, 0.25, 0.1656], ["C", 0.05, 0.35, 0.1656], ["C", 0.95, 0.65, 0.1656], ["C", 0.25, 0.75, 0.1656], ["Si", 0.0, 0.0, 0.1325], ["Si", 0.3, 0.1, 0.1325], ["Si", 0.2, 0.4, 0.1325], ["Si", 0.5, 0.5, 0.1325], ["Si", 0.4, 0.8, 0.1325], ["Si", 0.7, 0.9, 0.1325], ["Si", 0.6, 0.2, 0.1325], ["Si", 0.9, 0.3, 0.1325], ["Si", 0.8, 0.6, 0.1325], ["Si", 0.1, 0.7, 0.1325], ["C", 0.25, 0.25, 0.0994], ["C", 0.35, 0.95, 0.0994], ["C", 0.45, 0.65, 0.0994], ["C", 0.55, 0.35, 0.0994], ["C", 0.65, 0.05, 0.0994], ["C", 0.75, 0.75, 0.0994], ["C", 0.85, 0.45, 0.0994], ["C", 0.95, 0.15, 0.0994], ["C", 0.05, 0.85, 0.0994], ["C", 0.15, 0.55, 0.0994], ["Si", 0.096, 0.1991, 0.0654], ["Si", 0.1979, 0.9011, 0.0667], ["Si", 0.3005, 0.6007, 0.0675], ["Si", 0.402, 0.303, 0.0658], ["Si", 0.5, 0.0021, 0.0676], ["Si", 0.5966, 0.6993, 0.0665], ["Si", 0.6954, 0.4, 0.0641], ["Si", 0.804, 0.0995, 0.065], ["Si", 0.901, 0.7981, 0.0675], ["Si", 0.9991, 0.4995, 0.0676], ["C", 0.1442, 0.0493, 0.0305], ["C", 0.4512, 0.1505, 0.0331], ["C", 0.3483, 0.4539, 0.0331], ["C", 0.6367, 0.5509, 0.0301], ["C", 0.5495, 0.8538, 0.0355], ["C", 0.8543, 0.9443, 0.033], ["C", 0.7533, 0.2483, 0.0287], ["C", 0.0471, 0.3521, 0.0334], ["C", 0.9476, 0.6475, 0.035], ["C", 0.2497, 0.7502, 0.0352], ["Si", 0.0043, 0.964, 0.9972], ["Si", 0.2991, 0.1034, 0.001], ["Si", 0.1991, 0.3998, 0.0026], ["Si", 0.4698, 0.5307, 0.9938], ["Si", 0.3951, 0.8181, 0.004], ["Si", 0.7018, 0.8899, 0.0031], ["Si", 0.6052, 0.1729, 0.999], ["Si", 0.8984, 0.3327, 0.9973], ["Si", 0.7924, 0.61, 0.0027], ["Si", 0.1036, 0.6842, 0.0039], ["O", 0.8941, 0.6599, 0.6472], ["O", 0.4174, 0.4624, 0.9517], ["O", 0.5308, 0.5624, 0.8008], ["Si", 0.5437, 0.3116, 0.4927], ["O", 0.2342, 0.7509, 0.6794], ["O", 0.6505, 0.6747, 0.5966], ["O", 0.1862, 0.863, 0.5252], ["O", 0.3483, 0.9587, 0.9784], ["O", 0.4211, 0.868, 0.6326], ["O", 0.7352, 0.1497, 0.8177], ["O", 0.6589, 0.259, 0.6017], ["Si", 0.6424, 0.8712, 0.743], ["O", 0.8658, 0.2368, 0.4439], ["O", 0.0237, 0.8754, 0.7751], ["Si", 0.8901, 0.5749, 0.6897], ["O", 0.4135, 0.0722, 0.5829], ["Hf", 0.062, 0.3059, 0.559], ["Hf", 0.1458, 0.763, 0.7352], ["O", 0.4128, 0.1367, 0.4214], ["O", 0.9351, 0.4157, 0.683], ["O", 0.8389, 0.0453, 0.5045], ["O", 0.0488, 0.1438, 0.8883], ["Hf", 0.615, 0.495, 0.7495], ["O", 0.0702, 0.3605, 0.4201], ["Si", 0.2798, 0.7567, 0.5489], ["Si", 0.4892, 0.932, 0.5916], ["O", 0.3221, 0.9053, 0.7571], ["O", 0.3493, 0.8313, 0.8413], ["O", 0.906, 0.1257, 0.7579], ["Si", 0.022, 0.0134, 0.6577], ["O", 0.7926, 0.1749, 0.9055], ["O", 0.6027, 0.2729, 0.4472], ["Si", 0.3509, 0.3086, 0.6981], ["O", 0.5556, 0.7317, 0.7411], ["O", 0.2697, 0.2876, 0.5621], ["Si", 0.9087, 0.1931, 0.49], ["O", 0.7572, 0.3599, 0.7703], ["O", 0.5634, 0.0155, 0.8614], ["O", 0.8512, 0.9465, 0.4193], ["Si", 0.0609, 0.3386, 0.6618], ["O", 0.2623, 0.7538, 0.419], ["Hf", 0.5523, 0.6262, 0.5494], ["O", 0.6554, 0.9555, 0.588], ["Si", 0.6573, 0.5797, 0.4708], ["O", 0.2302, 0.7278, 0.5953], ["O", 0.9949, 0.6427, 0.7217], ["O", 0.6537, 0.0246, 0.9766], ["Hf", 0.812, 0.795, 0.6112], ["O", 0.4426, 0.8186, 0.5553], ["O", 0.0425, 0.958, 0.705], ["O", 0.838, 0.4753, 0.977], ["O", 0.512, 0.3293, 0.8794], ["O", 0.4644, 0.0902, 0.7959], ["Hf", 0.7436, 0.1415, 0.5629], ["O", 0.6499, 0.7075, 0.5007], ["O", 0.7493, 0.7514, 0.9778], ["Si", 0.8458, 0.2391, 0.7898], ["O", 0.3322, 0.4459, 0.4179], ["O", 0.5844, 0.1975, 0.5254], ["O", 0.0623, 0.8187, 0.9777], ["O", 0.7919, 0.5525, 0.4448], ["O", 0.5589, 0.2505, 0.9586], ["Si", 0.0965, 0.24, 0.8493], ["Hf", 0.5952, 0.1701, 0.9032], ["Si", 0.4071, 0.042, 0.7473], ["O", 0.0676, 0.1611, 0.5026], ["O", 0.5533, 0.0024, 0.7262], ["O", 0.1381, 0.0452, 0.4193], ["O", 0.9593, 0.1121, 0.5763], ["O", 0.3658, 0.1228, 0.9041], ["O", 0.9493, 0.0233, 0.9545], ["O", 0.2527, 0.6415, 0.7708], ["Hf", 0.4535, 0.2642, 0.597], ["O", 0.9153, 0.8199, 0.5613], ["Hf", 0.0131, 0.9697, 0.5354], ["O", 0.4117, 0.2691, 0.654], ["Hf", 0.3409, 0.3313, 0.9107], ["O", 0.1869, 0.3598, 0.8722], ["O", 0.8757, 0.9598, 0.6424], ["Si", 0.9404, 0.1535, 0.9245], ["O", 0.5511, 0.8532, 0.4195], ["O", 0.1511, 0.9514, 0.6315], ["O", 0.1485, 0.5423, 0.9786], ["O", 0.457, 0.405, 0.7227], ["Hf", 0.3429, 0.025, 0.8491], ["Si", 0.6169, 0.0389, 0.815], ["O", 0.4439, 0.4553, 0.5678], ["O", 0.3859, 0.3628, 0.4946], ["Si", 0.258, 0.8213, 0.6368], ["O", 0.8611, 0.2978, 0.5268], ["O", 0.6279, 0.4575, 0.5045], ["O", 0.3315, 0.1665, 0.7255], ["O", 0.9676, 0.2878, 0.8214], ["O", 0.033, 0.1756, 0.6625], ["O", 0.9726, 0.275, 0.9568], ["O", 0.1385, 0.4599, 0.5264], ["O", 0.7374, 0.5712, 0.708], ["O", 0.6476, 0.8941, 0.7938], ["O", 0.0634, 0.3801, 0.614], ["Si", 0.3042, 0.4355, 0.5334], ["Si", 0.9376, 0.968, 0.7447], ["O", 0.1965, 0.1367, 0.825], ["O", 0.5395, 0.5729, 0.4368], ["O", 0.445, 0.6895, 0.9772], ["O", 0.3367, 0.6186, 0.5256], ["O", 0.9886, 0.6658, 0.4198], ["Hf", 0.4143, 0.7226, 0.7919], ["O", 0.1993, 0.3708, 0.6887], ["O", 0.7969, 0.8923, 0.7283], ["O", 0.2514, 0.2538, 0.9758]]}, "structure_after_r2scan": {"lattice_angstrom": [[8.708, 4.354, 0.0], [-4.354, 8.708, 0.0], [0.0, 0.0, 32.86]], "sites_fractional": [["Si", 0.9964, 0.9959, 0.3947], ["Si", 0.282, 0.0938, 0.3943], ["Si", 0.2025, 0.4016, 0.3922], ["Si", 0.4761, 0.5014, 0.3978], ["Si", 0.4069, 0.8027, 0.3953], ["Si", 0.7016, 0.8998, 0.397], ["Si", 0.5625, 0.1983, 0.4028], ["Si", 0.9303, 0.2967, 0.4024], ["Si", 0.8449, 0.6043, 0.4001], ["Si", 0.1228, 0.7072, 0.3933], ["C", 0.2463, 0.2473, 0.362], ["C", 0.3484, 0.949, 0.363], ["C", 0.451, 0.6506, 0.3633], ["C", 0.5461, 0.3514, 0.3673], ["C", 0.6465, 0.057, 0.3679], ["C", 0.756, 0.744, 0.367], ["C", 0.8577, 0.4449, 0.3681], ["C", 0.9499, 0.1513, 0.3649], ["C", 0.0546, 0.8516, 0.3622], ["C", 0.1558, 0.553, 0.3613], ["Si", 0.0973, 0.1993, 0.3302], ["Si", 0.2015, 0.9006, 0.3298], ["Si", 0.3036, 0.6015, 0.3296], ["Si", 0.3996, 0.2994, 0.3311], ["Si", 0.5, 0.0019, 0.3318], ["Si", 0.6042, 0.6973, 0.3322], ["Si", 0.7014, 0.3995, 0.3341], ["Si", 0.7972, 0.1039, 0.3328], ["Si", 0.9019, 0.7991, 0.3313], ["Si", 0.002, 0.4992, 0.3311], ["C", 0.15, 0.05, 0.2981], ["C", 0.45, 0.15, 0.2981], ["C", 0.35, 0.45, 0.2981], ["C", 0.65, 0.55, 0.2981], ["C", 0.55, 0.85, 0.2981], ["C", 0.85, 0.95, 0.2981], ["C", 0.75, 0.25, 0.2981], ["C", 0.05, 0.35, 0.2981], ["C", 0.95, 0.65, 0.2981], ["C", 0.25, 0.75, 0.2981], ["Si", 0.0, 0.0, 0.265], ["Si", 0.3, 0.1, 0.265], ["Si", 0.2, 0.4, 0.265], ["Si", 0.5, 0.5, 0.265], ["Si", 0.4, 0.8, 0.265], ["Si", 0.7, 0.9, 0.265], ["Si", 0.6, 0.2, 0.265], ["Si", 0.9, 0.3, 0.265], ["Si", 0.8, 0.6, 0.265], ["Si", 0.1, 0.7, 0.265], ["C", 0.25, 0.25, 0.2319], ["C", 0.35, 0.95, 0.2319], ["C", 0.45, 0.65, 0.2319], ["C", 0.55, 0.35, 0.2319], ["C", 0.65, 0.05, 0.2319], ["C", 0.75, 0.75, 0.2319], ["C", 0.85, 0.45, 0.2319], ["C", 0.95, 0.15, 0.2319], ["C", 0.05, 0.85, 0.2319], ["C", 0.15, 0.55, 0.2319], ["Si", 0.1, 0.2, 0.1988], ["Si", 0.2, 0.9, 0.1988], ["Si", 0.3, 0.6, 0.1988], ["Si", 0.4, 0.3, 0.1988], ["Si", 0.5, 1.0, 0.1988], ["Si", 0.6, 0.7, 0.1988], ["Si", 0.7, 0.4, 0.1988], ["Si", 0.8, 0.1, 0.1988], ["Si", 0.9, 0.8, 0.1988], ["Si", 1.0, 0.5, 0.1988], ["C", 0.15, 0.05, 0.1656], ["C", 0.45, 0.15, 0.1656], ["C", 0.35, 0.45, 0.1656], ["C", 0.65, 0.55, 0.1656], ["C", 0.55, 0.85, 0.1656], ["C", 0.85, 0.95, 0.1656], ["C", 0.75, 0.25, 0.1656], ["C", 0.05, 0.35, 0.1656], ["C", 0.95, 0.65, 0.1656], ["C", 0.25, 0.75, 0.1656], ["Si", 0.0, 0.0, 0.1325], ["Si", 0.3, 0.1, 0.1325], ["Si", 0.2, 0.4, 0.1325], ["Si", 0.5, 0.5, 0.1325], ["Si", 0.4, 0.8, 0.1325], ["Si", 0.7, 0.9, 0.1325], ["Si", 0.6, 0.2, 0.1325], ["Si", 0.9, 0.3, 0.1325], ["Si", 0.8, 0.6, 0.1325], ["Si", 0.1, 0.7, 0.1325], ["C", 0.25, 0.25, 0.0994], ["C", 0.35, 0.95, 0.0994], ["C", 0.45, 0.65, 0.0994], ["C", 0.55, 0.35, 0.0994], ["C", 0.65, 0.05, 0.0994], ["C", 0.75, 0.75, 0.0994], ["C", 0.85, 0.45, 0.0994], ["C", 0.95, 0.15, 0.0994], ["C", 0.05, 0.85, 0.0994], ["C", 0.15, 0.55, 0.0994], ["Si", 0.0964, 0.1993, 0.0654], ["Si", 0.1981, 0.9006, 0.0666], ["Si", 0.3008, 0.6002, 0.0672], ["Si", 0.402, 0.3029, 0.0658], ["Si", 0.5003, 0.0018, 0.0675], ["Si", 0.5965, 0.6994, 0.0662], ["Si", 0.696, 0.4005, 0.064], ["Si", 0.804, 0.0994, 0.065], ["Si", 0.901, 0.7982, 0.0673], ["Si", 0.9993, 0.4995, 0.0673], ["C", 0.1445, 0.0491, 0.0308], ["C", 0.4514, 0.1502, 0.0333], ["C", 0.3491, 0.4533, 0.0329], ["C", 0.6371, 0.551, 0.0301], ["C", 0.5499, 0.8542, 0.0352], ["C", 0.8539, 0.9447, 0.033], ["C", 0.7541, 0.2484, 0.029], ["C", 0.0478, 0.3519, 0.0333], ["C", 0.9479, 0.6477, 0.035], ["C", 0.2499, 0.7497, 0.0352], ["Si", 0.0049, 0.9644, 0.9977], ["Si", 0.2994, 0.102, 0.0014], ["Si", 0.1997, 0.3999, 0.0021], ["Si", 0.4712, 0.5298, 0.9936], ["Si", 0.3953, 0.8166, 0.004], ["Si", 0.7022, 0.8906, 0.0028], ["Si", 0.6053, 0.1753, 0.9998], ["Si", 0.8995, 0.3327, 0.9973], ["Si", 0.7928, 0.6101, 0.0027], ["Si", 0.1039, 0.6847, 0.0038], ["O", 0.9306, 0.6367, 0.6482], ["O", 0.4212, 0.4616, 0.9511], ["O", 0.5652, 0.5456, 0.8029], ["Si", 0.5685, 0.2922, 0.493], ["O", 0.2712, 0.7314, 0.6842], ["O", 0.6896, 0.6503, 0.5971], ["O", 0.2225, 0.8474, 0.5297], ["O", 0.348, 0.9573, 0.979], ["O", 0.4588, 0.8492, 0.6369], ["O", 0.7614, 0.1256, 0.816], ["O", 0.6888, 0.2371, 0.602], ["Si", 0.6665, 0.852, 0.7456], ["O", 0.8836, 0.2271, 0.446], ["O", 0.0504, 0.855, 0.7784], ["Si", 0.9215, 0.5547, 0.6914], ["O", 0.4526, 0.0509, 0.5852], ["Hf", 0.0903, 0.2854, 0.5613], ["Hf", 0.1756, 0.7425, 0.7391], ["O", 0.416, 0.1371, 0.4205], ["O", 0.9645, 0.3944, 0.6855], ["O", 0.8676, 0.0283, 0.5049], ["O", 0.0666, 0.1411, 0.891], ["Hf", 0.6439, 0.4795, 0.7507], ["O", 0.0729, 0.362, 0.4198], ["Si", 0.3125, 0.7383, 0.5536], ["Si", 0.5256, 0.9104, 0.5954], ["O", 0.3484, 0.8874, 0.7603], ["O", 0.3782, 0.8128, 0.8447], ["O", 0.9376, 0.1081, 0.7583], ["Si", 0.0569, 0.9913, 0.6609], ["O", 0.8052, 0.1718, 0.9033], ["O", 0.6181, 0.2573, 0.4463], ["Si", 0.3803, 0.2894, 0.7005], ["O", 0.5822, 0.7112, 0.7423], ["O", 0.2987, 0.2646, 0.5648], ["Si", 0.9353, 0.1784, 0.4909], ["O", 0.7835, 0.3407, 0.7702], ["O", 0.5867, 0.0023, 0.8637], ["O", 0.8521, 0.9458, 0.4183], ["Si", 0.0904, 0.317, 0.6644], ["O", 0.2627, 0.7539, 0.4187], ["Hf", 0.5819, 0.6043, 0.5517], ["O", 0.6916, 0.9319, 0.5908], ["Si", 0.6666, 0.5674, 0.471], ["O", 0.2652, 0.7098, 0.6002], ["O", 0.0261, 0.6229, 0.7234], ["O", 0.6543, 0.0264, 0.976], ["Hf", 0.8498, 0.7721, 0.6119], ["O", 0.4762, 0.7963, 0.5599], ["O", 0.0708, 0.9341, 0.7081], ["O", 0.8381, 0.4752, 0.9773], ["O", 0.5298, 0.311, 0.8802], ["O", 0.4868, 0.0749, 0.7984], ["Hf", 0.7719, 0.1188, 0.5633], ["O", 0.6637, 0.6925, 0.5018], ["O", 0.7496, 0.7517, 0.9779], ["Si", 0.8719, 0.2197, 0.7897], ["O", 0.3346, 0.4451, 0.4181], ["O", 0.6168, 0.1779, 0.5247], ["O", 0.0623, 0.8195, 0.978], ["O", 0.7982, 0.5439, 0.4438], ["O", 0.5634, 0.2541, 0.9592], ["Si", 0.1192, 0.2243, 0.85], ["Hf", 0.6093, 0.1546, 0.9066], ["Si", 0.4324, 0.0243, 0.7503], ["O", 0.0952, 0.1453, 0.5025], ["O", 0.5786, 0.9843, 0.7291], ["O", 0.1402, 0.0444, 0.4186], ["O", 0.9921, 0.0892, 0.5769], ["O", 0.3825, 0.1084, 0.9061], ["O", 0.9507, 0.0258, 0.9553], ["O", 0.2847, 0.6225, 0.7745], ["Hf", 0.4835, 0.2435, 0.5999], ["O", 0.9494, 0.8007, 0.5614], ["Hf", 0.0448, 0.9511, 0.5351], ["O", 0.444, 0.2478, 0.6569], ["Hf", 0.359, 0.3196, 0.9115], ["O", 0.2122, 0.3461, 0.8706], ["O", 0.9144, 0.9351, 0.6435], ["Si", 0.95, 0.154, 0.9246], ["O", 0.5524, 0.8515, 0.4188], ["O", 0.1923, 0.9351, 0.6367], ["O", 0.149, 0.5433, 0.9787], ["O", 0.4859, 0.3867, 0.7249], ["Hf", 0.3653, 0.006, 0.8516], ["Si", 0.6386, 0.0213, 0.8173], ["O", 0.4754, 0.4317, 0.5697], ["O", 0.4105, 0.3421, 0.4964], ["Si", 0.2956, 0.8028, 0.6417], ["O", 0.89, 0.2795, 0.5291], ["O", 0.6502, 0.4403, 0.5039], ["O", 0.358, 0.1481, 0.7278], ["O", 0.9909, 0.2704, 0.8217], ["O", 0.0644, 0.1538, 0.6656], ["O", 0.9745, 0.2778, 0.9565], ["O", 0.1677, 0.4393, 0.5292], ["O", 0.7674, 0.5544, 0.7088], ["O", 0.6603, 0.8723, 0.7968], ["O", 0.0921, 0.3577, 0.6166], ["Si", 0.3329, 0.4134, 0.5362], ["Si", 0.9658, 0.9477, 0.7476], ["O", 0.2146, 0.112, 0.8276], ["O", 0.5459, 0.5643, 0.4379], ["O", 0.445, 0.6884, 0.9772], ["O", 0.3641, 0.5991, 0.53], ["O", 0.9887, 0.6666, 0.4192], ["Hf", 0.4464, 0.7043, 0.7955], ["O", 0.2299, 0.3522, 0.6903], ["O", 0.8224, 0.8738, 0.7326], ["O", 0.2541, 0.2519, 0.9759]]}, "definitions": "The barrier for holes is the channel's valence edge less the insulator's, and that for electrons is the insulator's conduction edge less the channel's. By our own rule, the glass's valence edge passes over one filled level for every 20 anions, which in oxides usually puts it 0.2 to 0.7 eV under the highest, and with nitrogen can put it further. Its conduction edge passes over up to as many empty levels that are spread over fewer than ten atoms.", "run_times": ["r²SCAN and HSE06 on the channel's crystal in our DFT code (8 atoms): 9 s on 16 vCPUs (AMD EPYC).", "melt, quench and vibrations of the glass with PET-MAD, 6 runs (105 atoms): 2,410 to 2,754 s each on 4 vCPUs (AMD EPYC).", "r²SCAN relaxation of the glass in our DFT code, 6 runs (105 atoms): 123 to 707 s each on 16 vCPUs (AMD EPYC, Intel Xeon).", "levels of the glass in our DFT code, once with HSE06 and twice with dielectric-dependent PBE0, 6 runs (105 atoms): 325 to 522 s each on 16 vCPUs (AMD EPYC).", "melt and quench of the insulator on the channel with PET-MAD, 10 runs (240 atoms): 622 to 1,269 s each on 16 vCPUs (AMD EPYC, Intel Xeon).", "r²SCAN relaxation of the stack in our DFT code, 10 runs (240 atoms): 90 to 323 s each on 16 vCPUs (AMD EPYC, Intel Xeon)."]}